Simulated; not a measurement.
{"material": "amorphous Zn₆₅In₃₅ oxide", "nominal_atomic_percent": {"In": 16.09, "O": 54.02, "Zn": 29.89}, "how_its_cells_were_made": "The learned potential PET-MAD-S 1.6 cooled 6 melts of about 100 atoms (starting temperature 2900 to 3200 K) at 65 to 190 K/ps, with its pressure corrected to DFT's, to 45% of their starting temperature, and then to 300 K in a few ps. VASP, in r²SCAN+rVV10 without spin, then relaxed each glass's atoms and volume at 0 K. Springs kept the hot anions from pairing. So fast a quench leaves more disorder than a real glass has, and the composition may really crystallise or unmix.", "cell": "Number 2 of 6. One cell's values scatter about the glass's.", "atoms_in_the_cell": {"In": 16, "O": 54, "Zn": 30}, "structure": {"method": "A learned potential's quench, last relaxed in r²SCAN+rVV10 by our DFT code.", "cubic_cell_side_angstrom": 10.76, "positions_angstrom": {"In": [[10.26, 3.11, 10.75], [5.76, 0.69, 0.77], [1.3, 8.07, 8.48], [4.71, 5.73, 10.72], [1.26, 3.29, 5.78], [7.19, 3.49, 9.76], [3.37, 10.42, 2.79], [3.6, 0.45, 6.4], [5.38, 8.21, 5.16], [5.75, 7.99, 1.73], [6.6, 6.04, 7.62], [0.13, 6.44, 5.4], [2.64, 6.83, 3.1], [8.25, 6.24, 2.47], [8.32, 6.82, 10.11], [3.49, 5.62, 6.12]], "O": [[10.12, 7.26, 8.74], [2.67, 2.51, 2.34], [6.75, 6.39, 0.77], [1.78, 9.46, 10.01], [1.7, 5.05, 4.5], [8.2, 5.15, 8.79], [9.55, 6.69, 0.89], [2.07, 6.59, 9.85], [6.93, 9.6, 5.06], [3.74, 0.28, 0.48], [4.96, 7.1, 6.91], [6.05, 2.7, 0.61], [4.88, 1.04, 3.02], [4.15, 6.63, 4.46], [2.5, 1.65, 5.01], [6.55, 9.88, 1.87], [7.9, 1.23, 2.85], [6.6, 10.65, 9.73], [7.33, 4.43, 3.3], [6.03, 2.62, 8.18], [8.17, 2.4, 5.83], [0.72, 4.46, 1.25], [8.87, 2.24, 9.19], [3.71, 9.63, 4.93], [7.26, 7.84, 8.62], [5.46, 4.96, 9.04], [10.22, 4.53, 6.37], [9.12, 8.63, 2.78], [8.88, 10.39, 7.69], [2.74, 4.12, 7.33], [4.65, 3.89, 5.04], [1.03, 1.67, 10.53], [0.38, 4.01, 9.07], [6.91, 4.95, 5.95], [4.5, 9.97, 8.01], [1.29, 10.52, 2.39], [8.54, 3.86, 0.71], [6.56, 7.17, 3.53], [9.7, 5.61, 3.85], [3.31, 3.79, 10.33], [9.51, 10.6, 0.34], [1.14, 7.93, 4.23], [9.24, 7.59, 5.98], [10.76, 2.71, 3.99], [0.3, 1.85, 7.03], [3.87, 5.61, 1.82], [1.5, 9.78, 7.11], [5.7, 1.03, 6.09], [9.54, 10.67, 5.06], [1.82, 6.95, 6.74], [3.82, 8.5, 2.28], [4.69, 7.89, 10.51], [1.41, 7.57, 1.57], [3.13, 1.51, 8.28]], "Zn": [[5.87, 0.71, 8.12], [3.96, 2.59, 3.85], [2.15, 8.68, 5.66], [0.58, 6.28, 0.41], [7.4, 3.0, 2.06], [0.24, 4.43, 3.09], [8.53, 4.43, 5.03], [9.18, 1.63, 4.24], [2.89, 2.01, 0.41], [0.25, 8.72, 2.65], [2.85, 8.23, 0.39], [6.43, 0.23, 3.8], [1.26, 1.47, 3.3], [10.65, 10.72, 6.62], [8.56, 0.29, 9.51], [8.9, 8.47, 7.62], [2.62, 4.24, 1.5], [6.17, 3.02, 6.14], [10.05, 5.35, 8.13], [2.11, 4.85, 9.07], [9.31, 2.68, 7.37], [1.3, 2.1, 8.63], [5.65, 8.84, 9.09], [4.22, 3.25, 8.55], [8.76, 8.86, 4.63], [7.75, 0.33, 6.19], [8.5, 10.24, 1.9], [0.63, 10.58, 0.4], [5.8, 5.29, 4.16], [3.22, 10.58, 9.35]]}}, "density": {"method": "The volume that VASP's r²SCAN+rVV10 gave after the learned potential's quench.", "known_error": "It was 4% from the measured density (root mean square) in 45 oxide glasses and dense films.", "g_per_cm3": 6.21}, "thermal_conductivity": {"method": "Calculated by the harmonic theory of Allen and Feldman, in r²SCAN+rVV10 without spin, by our plane-wave PAW DFT code. That relaxed the cell's atoms again at its volume, to 0.003 eV/Å, and found its force constants by perturbation theory, at 500 eV and Γ. They were interpolated to 4×4×4 wavevectors, with the long-ranged forces of the Born charges. A mode's diffusivity sums its couplings to the others by the heat flux, and we gave that sum's delta function a Gaussian's standard deviation of 0.94 meV, which is four spacings of the lower half of the modes. The modes have Bose–Einstein statistics, and the structure is frozen at every temperature. Anharmonicity, the long free paths of sound waves, any electrons' heat and a film's interfaces are left out.", "known_error": "It usually reads low, and it failed its check on films. For about 55 bulk oxide glasses at room temperature, it gave a median 0.8 of the measured value, and 0.65 to 1.1 for eight in ten. About a quarter of those were measured as diffusivities, which we multiplied by our own heat capacities. For 19 oxide and nitride films the median was 0.8 too, but that range was 0.5 to 1.6, and it predicted the changes between one laboratory's films no better than assuming none. In–Zn and In–Ga–Zn oxides read 0.45 to 0.75, and no oxide of Hf or Zr could be checked. Other temperatures are nearly unchecked, and the cold values can be much lower still, as Si₃N₄'s was at 100 K.", "cautions": ["Some of these results are doubtful; see the notes after them."], "at_300_k_w_per_m_k": 0.788, "along_x_y_and_z_at_300_k_w_per_m_k": [0.8, 0.759, 0.806], "by_temperature_w_per_m_k": {"100 K": 0.471, "150 K": 0.602, "200 K": 0.69, "250 K": 0.749, "300 K": 0.788, "400 K": 0.835, "500 K": 0.86, "600 K": 0.875}, "notes_on_the_results": {"cautions": ["In this cell, some interpolated modes away from Γ are imaginary, and are left out."]}}, "dielectric_response": {"method": "Perturbation theory in r²SCAN+rVV10 by our DFT code, on a shifted 2×2×2 mesh, with the ions' part from the harmonic modes at Γ. One soft mode can dominate that part in a cell.", "known_error": "These weren't themselves checked against measurements. In 356 oxide cells both constants were a median 2% above those of a method in VASP, whose static constant erred by about 25% against measured oxides. That one was 1.6 to 1.8 times too high for five of nine films with much La or Zr, and only 0.4 to 0.6 of the four highest measured constants, those of Nb₂O₅, SrTa₂O₆, LaLuO₃ and a bismuth borate.", "electronic_dielectric_constant": 4.55, "static_dielectric_constant": 15.4, "mean_born_charges_e": {"In": 3.2, "O": -2.12, "Zn": 2.11}}, "notes_on_the_results": {"remarks": ["1 of the 6 melts showed Bragg peaks at first, and ended amorphous only when cooled again, faster."]}, "run_times": ["r²SCAN+rVV10 relaxation, perturbation theory with a field and Allen–Feldman sums in our DFT code (100 atoms): 656 s on 16 vCPUs (AMD EPYC)."]}